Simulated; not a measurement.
{"series": "The ions of HfClₙ(NMe2), in the gas", "what_changes": "the number of Cl ligands, n", "about": "These values are gathered from the members' own records, and the series may have further members that aren't given here. A pair of members is compared in the methods that have both. The methods disagree on it if two put it in opposite orders, each by more than any stated margin, and it's otherwise too close to tell if one is within that margin. Signs are counted likewise. A percentage is null where the mean size is within the margin. Agreement between methods doesn't show that they're right.", "quantities": [{"quantity": "the vertical ionisation energy, in eV", "methods_and_checks": ["Single points in PySCF, in a triple-zeta basis with diffuse functions (quadruple zeta for CCSD(T)), on ωB97X-D3(BJ) structures, with a shared spin–orbit shift and, unless the value is vertical, zero-point energy. A member may never have been made. The check that follows covers only the members that are marked as within it. On 24 measured vertical ionisation energies of transition metals' compounds (d⁰ and d¹⁰ halides and oxides, metallocenes and two carbonyls), ωB97M-V is off by a mean of 0.22 eV (2.3%), which passes the limit of 5% that was set beforehand, as do its trends."], "members": [{"member": "Hf(NMe2)", "note": "In the reference determinant of CCSD(T), Hf(NMe2)⁺ at the neutral's structure is a mixture of spins (⟨S²⟩ is 0.48, against 0.00 for a pure singlet), which makes CCSD(T) and B2GP-PLYP-D3(BJ) less sure.", "ωB97M-V": 6.02, "PBE0-D3(BJ)": 6.0, "r²SCAN-D4": 5.97, "B2GP-PLYP-D3(BJ)": 5.98, "CCSD(T)": 6.02}, {"member": "HfCl(NMe2)", "ωB97M-V": 6.94, "PBE0-D3(BJ)": 6.66, "r²SCAN-D4": 6.73, "B2GP-PLYP-D3(BJ)": 6.76, "CCSD(T)": 6.97}, {"member": "HfCl2(NMe2)", "ωB97M-V": 6.99, "PBE0-D3(BJ)": 7.01, "r²SCAN-D4": 7.06, "B2GP-PLYP-D3(BJ)": 6.93, "CCSD(T)": 6.96}, {"member": "HfCl3(NMe2)", "ωB97M-V": 9.14, "PBE0-D3(BJ)": 8.97, "r²SCAN-D4": 8.84, "B2GP-PLYP-D3(BJ)": 9.17, "CCSD(T)": 9.28}], "agreement": {"margin": 0.05, "all methods": {"on_each_member's_sign": {"agree": 4, "disagree": 0}, "on_each_pair's_order": {"agree": 5, "disagree": 0, "too_close_to_tell": 1}}, "PBE0-D3(BJ) against ωB97M-V": {"on_each_member's_sign": {"agree": 4, "disagree": 0}, "on_each_pair's_order": {"agree": 5, "disagree": 0, "too_close_to_tell": 1}, "mean_difference": -0.113, "mean_absolute_difference_as_percent_of_the_mean_size": 1.7, "mean_absolute_difference_in_changes_between_members_as_percent_of_their_mean_size": 11.2}, "r²SCAN-D4 against ωB97M-V": {"on_each_member's_sign": {"agree": 4, "disagree": 0}, "on_each_pair's_order": {"agree": 5, "disagree": 0, "too_close_to_tell": 1}, "mean_difference": -0.123, "mean_absolute_difference_as_percent_of_the_mean_size": 2.2, "mean_absolute_difference_in_changes_between_members_as_percent_of_their_mean_size": 13.5}, "B2GP-PLYP-D3(BJ) against ωB97M-V": {"on_each_member's_sign": {"agree": 4, "disagree": 0}, "on_each_pair's_order": {"agree": 5, "disagree": 0, "too_close_to_tell": 1}, "mean_difference": -0.0625, "mean_absolute_difference_as_percent_of_the_mean_size": 1.1, "mean_absolute_difference_in_changes_between_members_as_percent_of_their_mean_size": 6.9}, "CCSD(T) against ωB97M-V": {"on_each_member's_sign": {"agree": 4, "disagree": 0}, "on_each_pair's_order": {"agree": 5, "disagree": 0, "too_close_to_tell": 1}, "mean_difference": 0.035, "mean_absolute_difference_as_percent_of_the_mean_size": 0.7, "mean_absolute_difference_in_changes_between_members_as_percent_of_their_mean_size": 5.7}}}, {"quantity": "the adiabatic ionisation energy, in eV", "methods_and_checks": ["Single points in PySCF, in a triple-zeta basis with diffuse functions (quadruple zeta for CCSD(T)), on ωB97X-D3(BJ) structures, with a shared spin–orbit shift and, unless the value is vertical, zero-point energy. A member may never have been made. Each ion has the lowest form that any start reached. Other isomers weren't searched for, and may lie lower. The check that follows covers only the members that are marked as within it. On 23 measured adiabatic ionisation energies of transition metals' compounds (small oxides, carbonyls, Cp compounds and three monofluorides), ωB97M-V is off by a mean of 0.22 eV (2.9%), which passes the limit of 5% that was set beforehand, as do its trends."], "members": [{"member": "Hf(NMe2)", "note": "In the reference determinant of CCSD(T), Hf(NMe2)⁺ is a mixture of spins (⟨S²⟩ is 0.42, against 0.00 for a pure singlet), which makes CCSD(T) less sure.", "ωB97M-V": 5.9, "PBE0-D3(BJ)": 5.9, "r²SCAN-D4": 5.88, "B2GP-PLYP-D3(BJ)": 5.8, "CCSD(T)": 5.93}, {"member": "HfCl(NMe2)", "ωB97M-V": 6.64, "PBE0-D3(BJ)": 6.35, "r²SCAN-D4": 6.34, "B2GP-PLYP-D3(BJ)": 6.48, "CCSD(T)": 6.71}, {"member": "HfCl2(NMe2)", "ωB97M-V": 6.8, "PBE0-D3(BJ)": 6.8, "r²SCAN-D4": 6.83, "B2GP-PLYP-D3(BJ)": 6.76, "CCSD(T)": 6.82}, {"member": "HfCl3(NMe2)", "ωB97M-V": 8.55, "PBE0-D3(BJ)": 8.41, "r²SCAN-D4": 8.34, "B2GP-PLYP-D3(BJ)": 8.58, "CCSD(T)": 8.66}], "agreement": {"margin": 0.05, "all methods": {"on_each_member's_sign": {"agree": 4, "disagree": 0}, "on_each_pair's_order": {"agree": 6, "disagree": 0}}, "PBE0-D3(BJ) against ωB97M-V": {"on_each_member's_sign": {"agree": 4, "disagree": 0}, "on_each_pair's_order": {"agree": 6, "disagree": 0}, "mean_difference": -0.108, "mean_absolute_difference_as_percent_of_the_mean_size": 1.5, "mean_absolute_difference_in_changes_between_members_as_percent_of_their_mean_size": 12.5}, "r²SCAN-D4 against ωB97M-V": {"on_each_member's_sign": {"agree": 4, "disagree": 0}, "on_each_pair's_order": {"agree": 6, "disagree": 0}, "mean_difference": -0.125, "mean_absolute_difference_as_percent_of_the_mean_size": 2.0, "mean_absolute_difference_in_changes_between_members_as_percent_of_their_mean_size": 14.5}, "B2GP-PLYP-D3(BJ) against ωB97M-V": {"on_each_member's_sign": {"agree": 4, "disagree": 0}, "on_each_pair's_order": {"agree": 6, "disagree": 0}, "mean_difference": -0.0675, "mean_absolute_difference_as_percent_of_the_mean_size": 1.2, "mean_absolute_difference_in_changes_between_members_as_percent_of_their_mean_size": 7.8}, "CCSD(T) against ωB97M-V": {"on_each_member's_sign": {"agree": 4, "disagree": 0}, "on_each_pair's_order": {"agree": 6, "disagree": 0}, "mean_difference": 0.0575, "mean_absolute_difference_as_percent_of_the_mean_size": 0.8, "mean_absolute_difference_in_changes_between_members_as_percent_of_their_mean_size": 3.8}}}, {"quantity": "the adiabatic electron affinity, in eV", "methods_and_checks": ["Single points in PySCF, in a triple-zeta basis with diffuse functions (quadruple zeta for CCSD(T)), on ωB97X-D3(BJ) structures, with a shared spin–orbit shift and, unless the value is vertical, zero-point energy. A member may never have been made. Each ion has the lowest form that any start reached. Other isomers weren't searched for, and may lie lower. The check that follows covers only the members that are marked as within it. On 36 measured adiabatic electron affinities of transition metals' compounds (mostly oxides and carbonyls, with only two halides), ωB97M-V is off by a mean of 0.20 eV (9.8%), which passes the limit of 12% that was set beforehand, as do its trends."], "members": [{"member": "Hf(NMe2)", "note": "The lowest form found of Hf(NMe2)⁻ doesn't hold its electron in ωB97M-V."}, {"member": "HfCl(NMe2)", "ωB97M-V": 0.55, "PBE0-D3(BJ)": 0.66, "r²SCAN-D4": 0.6, "B2GP-PLYP-D3(BJ)": 0.56, "CCSD(T)": 0.54}, {"member": "HfCl2(NMe2)", "ωB97M-V": 0.85, "PBE0-D3(BJ)": 0.72, "r²SCAN-D4": 0.64, "B2GP-PLYP-D3(BJ)": 0.84, "CCSD(T)": 0.97}, {"member": "HfCl3(NMe2)", "ωB97M-V": 0.6, "PBE0-D3(BJ)": 0.6, "r²SCAN-D4": 0.62, "B2GP-PLYP-D3(BJ)": 0.5, "CCSD(T)": 0.57}], "agreement": {"margin": 0.05, "all methods": {"on_each_member's_sign": {"agree": 3, "disagree": 0}, "on_each_pair's_order": {"agree": 0, "disagree": 0, "too_close_to_tell": 3}}, "PBE0-D3(BJ) against ωB97M-V": {"on_each_member's_sign": {"agree": 3, "disagree": 0}, "on_each_pair's_order": {"agree": 2, "disagree": 0, "too_close_to_tell": 1}, "mean_difference": -0.00667, "mean_absolute_difference_as_percent_of_the_mean_size": 12.0, "mean_absolute_difference_in_changes_between_members_as_percent_of_their_mean_size": 80.0}, "r²SCAN-D4 against ωB97M-V": {"on_each_member's_sign": {"agree": 3, "disagree": 0}, "on_each_pair's_order": {"agree": 0, "disagree": 0, "too_close_to_tell": 3}, "mean_difference": -0.0467, "mean_absolute_difference_as_percent_of_the_mean_size": 14.0, "mean_absolute_difference_in_changes_between_members_as_percent_of_their_mean_size": 86.7}, "B2GP-PLYP-D3(BJ) against ωB97M-V": {"on_each_member's_sign": {"agree": 3, "disagree": 0}, "on_each_pair's_order": {"agree": 2, "disagree": 0, "too_close_to_tell": 1}, "mean_difference": -0.0333, "mean_absolute_difference_as_percent_of_the_mean_size": 6.0, "mean_absolute_difference_in_changes_between_members_as_percent_of_their_mean_size": 36.7}, "CCSD(T) against ωB97M-V": {"on_each_member's_sign": {"agree": 3, "disagree": 0}, "on_each_pair's_order": {"agree": 2, "disagree": 0, "too_close_to_tell": 1}, "mean_difference": 0.0267, "mean_absolute_difference_as_percent_of_the_mean_size": 8.0, "mean_absolute_difference_in_changes_between_members_as_percent_of_their_mean_size": 50.0}}}, {"quantity": "the peak of the total cross section for ionisation by electrons, in Å²", "methods_and_checks": ["The binary-encounter-Bethe (BEB) model, on PySCF's Hartree–Fock orbitals with its threshold moved to DFT's ionisation energy, or on G₀W₀'s levels from ωB97X-D3(BJ). Both have core potentials beyond Ne. On 1 measured peak cross section of a transition metal's compound, BEB on Hartree–Fock's levels is off by 0.30 Å² (2.0%), but that is too few to judge."], "members": [{"member": "Hf(NMe2)", "BEB on Hartree–Fock's levels": 14.5, "BEB on G₀W₀'s levels": 15.9}, {"member": "HfCl(NMe2)", "BEB on Hartree–Fock's levels": 15.8, "BEB on G₀W₀'s levels": 17.8}, {"member": "HfCl2(NMe2)", "BEB on Hartree–Fock's levels": 17.8, "BEB on G₀W₀'s levels": 20.0}, {"member": "HfCl3(NMe2)", "BEB on Hartree–Fock's levels": 19.8, "BEB on G₀W₀'s levels": 22.5}], "agreement": {"BEB on G₀W₀'s levels against BEB on Hartree–Fock's levels": {"on_each_member's_sign": {"agree": 4, "disagree": 0}, "on_each_pair's_order": {"agree": 6, "disagree": 0}, "mean_difference": 2.07, "mean_absolute_difference_as_percent_of_the_mean_size": 12.2, "mean_absolute_difference_in_changes_between_members_as_percent_of_their_mean_size": 22.9}}}, {"quantity": "the mean static electronic polarisability, in Å³", "methods_and_checks": ["ωB97M-V without its VV10 term, in PySCF, with all electrons in x2c-TZVPPall and diffuse functions. The polarisability is the electronic part alone, from the dipole in small static fields. The check that follows covers only the members that are marked as within it. On 16 measured polarisabilities (of hydrides, halides, three metallocenes and OsO4), ωB97M-V is off by a mean of 0.31 Å³ (3.6%), which passes the limit of 6% that was set beforehand, as do its trends."], "members": [{"member": "Hf(NMe2)", "ωB97M-V": 18.8}, {"member": "HfCl(NMe2)", "ωB97M-V": 17.5}, {"member": "HfCl2(NMe2)", "ωB97M-V": 16.3}, {"member": "HfCl3(NMe2)", "ωB97M-V": 17.2}]}]}